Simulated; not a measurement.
{"formula": "Ca3Ni2Ga4", "space_group": "C2/m", "property": "electric field gradients and quadrupole couplings", "method": {"name": "r²SCAN", "program": "our DFT code", "known_error": "In our tests on 74 crystals, 83 quadrupole couplings of various elements lay typically 10% from the measured ones, and within 25% four times in five, though small ones can be far off."}, "notes": ["The gradients are for atoms at rest. Vzz is the tensor's principal value of largest size. A coupling is the size of eQVzz/h, for the isotope's tabulated quadrupole moment Q (Stone, IAEA, INDC(NDS)-0833, 2021). A site's number counts its element's sites in the structure's order.", "The gradient at Ni is less sure than the known error says. In our repeats of gradients over 0.3 × 10²¹ V/m² that passed our other checks, our DFT code's and VASP's sizes differed by over a quarter at 17 of 48 sites of Ni and 12 of 44 of Ir, against 4% of all others."], "caution": "Some of these results are doubtful; see the notes after them.", "values": {"sites": {"Ca1": {"Vzz_1e21_V_per_m2": 2.37, "asymmetry": 0.29, "isotope": "43Ca", "quadrupole_coupling_size_MHz": 2.34, "highest_NQR_line_MHz": 0.497}, "Ca2": {"Vzz_1e21_V_per_m2": -1.26, "asymmetry": 0.2, "isotope": "43Ca", "quadrupole_coupling_size_MHz": 1.24, "highest_NQR_line_MHz": 0.265}, "Ni": {"Vzz_1e21_V_per_m2": -0.97, "asymmetry": 0.76, "isotope": "61Ni", "quadrupole_coupling_size_MHz": 3.8, "highest_NQR_line_MHz": 2.07}, "Ga1": {"Vzz_1e21_V_per_m2": -7.63, "asymmetry": 0.2, "Vzz_axis": "along b", "isotope": "69Ga", "quadrupole_coupling_size_MHz": 31.6, "highest_NQR_line_MHz": 15.9}, "Ga2": {"Vzz_1e21_V_per_m2": 5.78, "asymmetry": 0.33, "Vzz_axis": "at 88° to its shortest bond (to Ni)", "isotope": "69Ga", "quadrupole_coupling_size_MHz": 23.9, "highest_NQR_line_MHz": 12.2}}}, "structure": {"cell": {"a": 10.805, "b": 4.16, "c": 8.449, "beta": 106.82}, "sites": [["Ca", "2a", 0, 0, 0], ["Ca", "4i", 0.3812, 0, 0.6235], ["Ni", "4i", 0.3137, 0, 0.2264], ["Ga", "4i", 0.0959, 0, 0.6462], ["Ga", "4i", 0.2827, 0, 0.9276]], "relaxed_in": "r²SCAN", "starting_structure": "a calculated one from the Alexandria database"}, "ground_state": {"method": "r²SCAN", "program": "our DFT code", "energy_above_hull_meV_per_atom": 69, "magnetic_order": "none"}, "notes_on_the_results": {"notes": ["By Löwdin's projections, Ga1's p orbital along the axis of Vzz holds 0.95 electrons, and the two across it 0.83 each on average; Ga2's p orbital along the axis of Vzz holds 0.83 electrons, and the two across it 0.83 each on average. These counts move charge from anions to cations, so they compare only between sites with like neighbours, and to about 0.03 electron. In our tests an imbalance of under 0.2 electron followed the gradient poorly.", "At Ca1, Ca2 and Ni, a coarser mesh of k-points may change the gradient by up to a quarter, or by 0.04 × 10²¹ V/m² where it is small.", "The remaining notes are on the crystal's structure and ground state.", "Another structure of this formula, one from Alexandria in space group C2/m too but with its atoms arranged differently, lies 20 meV per atom below the crystal."]}, "run_times": {"this_property": ["Our DFT code, r²SCAN single point with electric field gradients, 2 runs (9 atoms): 38 s (1,152 k-points) and 73 s (2,400 k-points) on 16 vCPUs (Intel Xeon).", "Our DFT code, r²SCAN single point (9 atoms, 480 k-points): 21 s on 16 vCPUs (Intel Xeon).", "Together these used 35 vCPU-minutes."]}}